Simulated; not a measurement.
{"formula": "Li2Ti6O13", "space_group": "C2/m", "property": "point defect", "of": {"defect": "Nb on Ti's site", "site": ["Ti", "4i", 0.115, 0, 0.0939]}, "method": {"name": "DD-RSH-CAM supercell at one k-point, with the atoms held where r²SCAN left them after a search in PBEsol, and corrected for its size", "program": "VASP 6.6.1, with our DFT code for the band gap and the permittivities, and pydefect 0.10.1 for the correction", "known_error": "Seventeen donors' levels were 0.19 eV from measured ones on average, but the six deeper than 0.1 eV were 0.4 off and the worst 1.7."}, "notes": ["Charges from +1 to −1 were calculated, in a supercell of 63 atoms whose images lie 9.5 Å apart. There, at one mean-value k-point, away from Γ, VASP relaxed twelve defect structures with PBEsol, and then, with r²SCAN, the best at each charge that the defect held. A relaxation stops, often at its first step in the second functional, once it is predicted to gain under 4 meV more in the first or 8 meV in the second, and that gain is counted. One that runs out of steps may have up to 50 meV left. The size correction (after Kumagai and Oba) uses a static permittivity of 15 to 43 by axis. Of three sites it is on the one that is lowest at a charge of +1, by 0.10 and 0.23 eV in PBEsol. Its other charges were started only there, and on another site its levels may differ.", "Only the nearest neighbours are listed, so longer bonds may be left out.", "The remaining notes are on the crystal's structure and ground state.", "In a wide-gap oxide of Ti, V, Nb, Ta, Mo or W, the gap in r²SCAN is typically 0 to 15% below the measured edge of absorption, by our tests."], "caution": "Some of these results are doubtful; see the notes after them.", "values": {"host_band_gap_eV": 6.12, "stable_charges": null, "transition_levels": [{"charges": "+1/0", "above_valence_band_eV": null, "below_conduction_band_eV": null}]}, "structure": {"cell": {"a": 15.377, "b": 3.743, "c": 9.163, "beta": 99.5}, "sites": [["Li", "4i", 0.049, 0, 0.7527], ["Ti", "4i", 0.115, 0, 0.0939], ["Ti", "4i", 0.167, 0, 0.4354], ["Ti", "4i", 0.2295, 0, 0.7711], ["O", "2a", 0, 0, 0], ["O", "4i", 0.0736, 0, 0.2879], ["O", "4i", 0.1292, 0, 0.6129], ["O", "4i", 0.1584, 0, 0.9049], ["O", "4i", 0.2389, 0, 0.2432], ["O", "4i", 0.2958, 0, 0.5725], ["O", "4i", 0.3531, 0, 0.8878]], "relaxed_in": "r²SCAN", "starting_structure": "a measured one from the Crystallography Open Database"}, "ground_state": {"method": "r²SCAN", "program": "our DFT code", "energy_above_hull_meV_per_atom": 27, "magnetic_order": "none"}, "notes_on_the_results": {"notes": ["VASP then ran DD-RSH-CAM on three of the defect's structures and on the perfect cell, with the atoms held. Those are the states that were stable in r²SCAN or might become so, with any other spin that lay lowest in PBEsol but that neither of the two could hold, and the hybrid hasn't tested any other charge. The valence-band top is the perfect cell's highest level, moved by r²SCAN's step from its k-point to the true top, and the gap of 6.1 eV is DD-RSH-CAM's by our DFT code. DD-RSH-CAM's share of exact exchange falls from 100% at short range to 22% at long range, which is the inverse of the crystal's electronic permittivity, and is half way between at 0.4 Å. Where a band edge is made of d levels whose shell isn't full, DD-RSH-CAM's gap can be far too wide: by 1 to 3 eV in the monoxides from MnO to NiO (Liu et al., 2020, J. Phys.: Condens. Matter 32, 015502). In our tests it is 0.7 eV too wide in TiO₂, whose shell is empty, and in LiCoO₂, whose cobalt has no moment, it is 6.5 eV where HSE06 gives 4.2.", "The study in r²SCAN has these doubts. An electron traps itself beside it by 0.48 eV, and in the perfect crystal by 0.43 eV, so the defect hardly binds it, and the energy and levels at a charge of 0 aren't counted. The hybrid ran only on its structures, so a level beside a charge of 0 isn't settled here either.", "As the Fermi level rises through the gap, the defect's charge seems to go from +1 to 0. (+1/0) isn't settled, and came out 4.58 eV above the valence-band top and 1.54 eV below the conduction-band bottom. No negative state was found to be stable in the gap (but no starting structure put a second electron into the first one's distortion).", "Counting from the valence-band top, the study from r²SCAN's energies, in HSE06's gap of 4.6 eV, has (+1/0) at 4.15 eV. That puts (+1/0) 0.48 eV below HSE06's conduction-band bottom. That study's energy at a charge of 0 isn't plain r²SCAN's, whose self-interaction tends to spread a carrier. The trapped electron's energy is taken from its orbital, as calculated in the same structure without that carrier. Not all of that study's levels are settled.", "At a charge of +1, it has 6 O at 1.86 to 2.20 Å, where Ti had 6 O at 1.83 to 2.15 Å. At a charge of 0, with one unpaired electron and 93% of the atoms' spin on one Ti, it has 6 O at 1.87 to 2.21 Å, where Ti had 6 O at 1.83 to 2.15 Å.", "At a charge of 0, DD-RSH-CAM leaves a force of 3.1 eV/Å, net of any in the perfect cell, on an atom, so that state might gain up to some tenths of an eV by relaxing. With self-interaction taken out, the study in r²SCAN traps an electron 0.48 eV from the conduction-band bottom, at a charge of 0. Methods can differ by half an eV or more on such a carrier, even on one structure.", "Where Nb has a partly filled d or f shell, its levels are less sure, since its structures and spins come from semilocal functionals, and a hybrid too can misplace such a shell. At a charge of −1 the extra electrons spread widely from each of the search's usual starting structures that settled in PBEsol, whose conduction band lies too low. So four distorted starting structures were relaxed again at a k-point where that band lies 0.06 eV higher. None gave a settled structure with those electrons localised in the gap. A DX centre isn't ruled out."]}, "run_times": {"this_property": ["Our DFT code, r²SCAN DFPT permittivity and Born charges with their ground state (21 atoms, 36 k-points, further k-points of its own for the field's response): 22 s on 16 vCPUs (AMD EPYC).", "Our DFT code, RPA@r²SCAN dielectric matrix at one q-point with its ground state (21 atoms, 3 k-points, 1,085 empty bands, 150 eV screening cutoff): 23 s on 16 vCPUs (Intel Xeon).", "Our DFT code, DD-RSH-CAM single point (21 atoms, 25 k-points): 71 s on 16 vCPUs (Intel Xeon).", "Our DFT code, DD-RSH-CAM's screened stand-in single point with band energies (21 atoms, 25 k-points, bands at 5 k-points): 3.1 min on 16 vCPUs (Intel Xeon).", "Our DFT code, r²SCAN single point (21 atoms, 36 k-points): 12 s on 4 vCPUs (Intel Xeon).", "Our DFT code, HSE06 single point with band energies (21 atoms, 25 k-points, bands at 5 k-points): 92 s on 16 vCPUs (Intel Xeon).", "Our DFT code, r²SCAN single point with band energies (21 atoms, 80 k-points, bands at 4 k-points): 22 s on 4 vCPUs (Intel Xeon).", "Our DFT code, r²SCAN DFPT Γ-point phonons, permittivity and Born charges with their ground state (21 atoms, 36 k-points, further k-points of its own for the field's response): 48 s on 16 vCPUs (AMD EPYC).", "pydefect, finite-size charge corrections, 20 runs: 2 to 4 s each on 4 vCPUs, summing to 51 s.", "Its runs, timed or not, include those on the perfect crystal, and the semilocal search for the defect's structures."]}}